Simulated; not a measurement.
{"title": "Later ligand exchange, on amorphous InGaZnO₄ with 6.9 OH per nm²: first W(NtBu)₂(NMe₂)₂ binds at O–H and loses NMe₂ as HNMe₂; and in this step the grafted group loses NMe₂ as HNMe₂ to another O–H", "sort": "later ligand exchange", "process": "Steps of this sort occur in a precursor's half-cycle of atomic layer deposition. These molecules and this surface are one of many combinations that were calculated for comparison, and need not be a working process.", "equation": "O–H* + O–W(NtBu)₂(NMe₂)* → (O)₂W(NtBu)₂* + HNMe₂", "notation": "A star marks what is bound to the surface. The atoms before a grafted atom count the surface's hydrogens that its ligands have taken, and it may be bonded to more. NtBu is tert-butylimido and NMe₂ is dimethylamido.", "surface": "amorphous InGaZnO₄ with 6.9 OH per nm², carrying the product of O–H* + W(NtBu)₂(NMe₂)₂ → O–W(NtBu)₂(NMe₂)* + HNMe₂. Its W atom is bonded to one O and one OH of the face's own", "molecules": ["W(NtBu)₂(NMe₂)₂, bis(tert-butylimido)bis(dimethylamido)tungsten (BTBMW)", "HNMe₂, dimethylamine"], "series": [{"series": "on several surfaces: first W(NtBu)₂(NMe₂)₂ binds at X–H and loses NMe₂ as HNMe₂; and in this step the grafted group loses NMe₂ as HNMe₂ to another X–H", "what_changes": "the surface", "here": "amorphous InGaZnO₄ with 6.9 OH per nm²"}, {"series": "on amorphous InGaZnO₄ with 6.9 OH per nm²: W(NtBu)₂(NMe₂)₂ loses one NMe₂ after another, the first as it arrives from the gas", "what_changes": "the number of ligands already lost", "here": 1}], "method": {"slab": "The slab was cut from a glass that the learned potential PET-MAD-S 1.6 quenched from the melt, and that r²SCAN+rVV10 relaxed to zero stress. Its lower part is held, and carries three split water molecules. That potential placed the water, and annealed the slab, and r²SCAN+rVV10 then chose among several forms. This is one patch of 1.2 nm² of one glass, whose sites differ from each other and from other patches'. For this record DFT relaxed all but the 49 held atoms of the slab's 142 (Ga₁₂In₁₂WZn₁₂C₁₀H₃₇N₃O₅₅), in a periodic cell of 10.83 by 10.76 Å at 88° (1.16 nm²) that is 30 Å high.", "dft": "Plane-wave PAW DFT in our DFT code, with a cutoff of 540 eV (around which the plane waves fade out), the Γ point alone, Gaussian smearing of 0.01 eV and a dipole correction. Each gas is one molecule in a box, at the same cutoff. Structures were converged on r²SCAN+rVV10's own forces, to 0.03 eV/Å unless a doubt says otherwise, by our optimiser, in which a learned potential only chooses the next point. Each energy is then a single point with a search for lower electronic states, magnetic ones included. The values in HSE06-D3(BJ), rev-vdW-DF2, RPBE and ωB97M-V are such single points on r²SCAN+rVV10's structures, and not those methods' own minima or saddles. RPBE has no dispersion term, so can put a state that dispersion binds, as it does a large adsorbed molecule, far too high.", "search": "Paths were searched with the potential PET-MAD (PET-MAD-S 1.6, learned from r²SCAN without spin), with D3(BJ) added. From 5 choices of reacting atoms it relaxed 210 poses with the bonds half made, tried to climb from 32 of them to saddles, and drove the bonds from 20 other starts, and found 33 paths, repeats included. The choices were of these sorts: at an OH bonded to one Ga and one W, with that group's own hydrogen; at an OH bonded to two Zn, with that group's own hydrogen; at an O atom bonded to two Ga and one Zn, with the proton of a neighbour, an OH bonded to two Zn; at an O atom bonded to one Ga, one In and one Zn, with the proton of a neighbour, an OH bonded to two Zn. A second learned potential made 183 further searches for saddles. 4 of the lowest paths were then tried in DFT. The record gives one that runs downhill from the gas if there is one, and otherwise the lowest, preferring those without side reactions. Each saddle has a negative curvature in DFT, and was followed down on both sides. A lower path, or another reaction altogether, may exist.", "zero_point_terms": "They are harmonic, from the vibrations of 16 atoms at and around the reacting bonds, with all the others held. Each is for r²SCAN+rVV10's own states, and needn't suit a method whose value is between others."}, "known_errors": ["This sort of step missed our check against measurements. Against 4 measured apparent activation energies, of silanes with silica's OH and of water with Al–CH₃, with zero-point terms added, r²SCAN+rVV10 was off by 0.27 eV on average (31% of their mean size), and too low in 2. On the same structures the error was 0.26 eV (30%) in HSE06-D3(BJ), 0.28 eV (33%) in rev-vdW-DF2, 0.48 eV (56%) in RPBE. Of 5 differences over 0.3 eV between those cases, r²SCAN+rVV10 had the right sign in 3, and was off by 0.45 eV (55%) on average. One reference was measured in supercritical CO₂, and one is our slope through two measured rates. No barrier of a metal precursor, or on a nitride, was checked. As a rough test of energies, one molecule's ligand exchanges in r²SCAN+rVV10 released this share of a whole cycle's measured heat, which includes the film's condensation: 72% for Al₂O₃.", "In 97 random steps of this kind, searched with one potential, a second search with twice the tries found a path more than 0.1 eV lower, or one with no barrier, in 16, where barriers averaged 0.9 eV. Three slower ones hadn't ended, and neither search can find a mechanism that wasn't among its routes.", "On our structures, mostly of non-metals, VASP's single points repeated 133 of r²SCAN+rVV10's barriers to 0.008 eV on average (1% of their mean size), and 159 reaction energies to 0.012 eV (1%). A finer k-mesh moved such values by under 0.01 eV on average (under 1%), and by 0.17 eV at most.", "Energies are electronic ones, extrapolated to no smearing, with no zero-point, thermal or entropy terms and no spin–orbit coupling. They hold for this slab and coverage, and the slab's size wasn't varied for this case."], "doubts": ["Some of these results are doubtful; see the notes after them."], "reacting_bonds": {"site_and_mechanism": "at an OH bonded to one Ga and one W, with that group's own hydrogen", "bonds_to_form": ["H101–N135"], "bonds_to_break": ["O66–H101"], "bonds_free_to_break_or_stay": ["W105–N135"]}, "outcome": "One saddle was found on the path.", "values": [{"quantity": "barrier", "definition": "The energy of the saddle less that of the surface before the step. The path itself starts 0.31 eV above the latter, and no barrier between those two was calculated.", "eV": {"r²SCAN+rVV10": 1.01, "HSE06-D3(BJ)": 1.12, "rev-vdW-DF2": 0.95, "RPBE": 1.03, "ωB97M-V": 1.16}, "agreement": "The slab's 4 methods with dispersion span 0.21 eV, or 21% of r²SCAN+rVV10's value.", "zero_point_term_to_add_eV": {"r²SCAN+rVV10": -0.11}}, {"quantity": "reverse barrier", "definition": "The energy of the saddle less that of the path's end.", "eV": {"r²SCAN+rVV10": 0.45, "HSE06-D3(BJ)": 0.41, "rev-vdW-DF2": 0.42, "RPBE": 0.34, "ωB97M-V": 0.51}, "agreement": "The slab's 4 methods with dispersion span 0.10 eV, or 22% of r²SCAN+rVV10's value.", "zero_point_term_to_add_eV": {"r²SCAN+rVV10": -0.17}}, {"quantity": "reaction energy", "definition": "The energy of the products apart less that of the surface before the step. It's negative where the step releases energy. The surface after was relaxed from this path's end, and may not be in its lowest form.", "eV": {"r²SCAN+rVV10": 0.32, "HSE06-D3(BJ)": 0.17, "rev-vdW-DF2": 0.2, "RPBE": -0.59, "ωB97M-V": 0.28}, "agreement": "The slab's 4 methods with dispersion agree on the sign, and span 0.15 eV, or 47% of r²SCAN+rVV10's value. RPBE, without dispersion, has the opposite sign to r²SCAN+rVV10.", "zero_point_term_to_add_eV": {"r²SCAN+rVV10": -0.05}}, {"quantity": "reaction energy before anything leaves", "definition": "The energy of the path's end less that of the surface before the step.", "eV": {"r²SCAN+rVV10": 0.56, "HSE06-D3(BJ)": 0.71, "rev-vdW-DF2": 0.53, "RPBE": 0.69, "ωB97M-V": 0.65}, "agreement": "The slab's 4 methods with dispersion agree on the sign, and span 0.18 eV, or 32% of r²SCAN+rVV10's value. RPBE, without dispersion, has the same sign as r²SCAN+rVV10.", "zero_point_term_to_add_eV": {"r²SCAN+rVV10": 0.07}}, {"quantity": "desorption energy of what leaves", "definition": "The energy of the products apart less that of the path's end. It includes the surface's relaxation afterwards, and no barrier to it was searched for.", "eV": {"r²SCAN+rVV10": -0.24, "HSE06-D3(BJ)": -0.53, "rev-vdW-DF2": -0.33, "RPBE": -1.27, "ωB97M-V": -0.38}, "agreement": "The slab's 4 methods with dispersion agree on the sign, and span 0.29 eV, or 121% of r²SCAN+rVV10's value. RPBE, without dispersion, has the same sign as r²SCAN+rVV10.", "zero_point_term_to_add_eV": {"r²SCAN+rVV10": -0.11}}], "rate_constants": {"about": "log₁₀ of rates in s⁻¹ over one saddle at one site, by harmonic transition-state theory. Each takes its method's energies, and r²SCAN+rVV10's quantum vibrations of the atoms that the zero-point terms cover, with those under 50 cm⁻¹ raised to that. The spread is that of the methods with dispersion. It isn't the whole error, since tunnelling, other paths, anharmonic motion and the other atoms' entropy are left out. None is given where a barrier is too low for the theory, or from a molecule that the method binds by under 3kT. They haven't been checked against measurements, and aren't rates of growth or etching.", "tables": [{"of": "From the surface before the step over the saddle.", "rates": [{"celsius": 100, "log10_per_second": {"r²SCAN+rVV10": 0.3, "HSE06-D3(BJ)": -1.2, "rev-vdW-DF2": 1.1, "RPBE": 0.1, "ωB97M-V": -1.7}, "spread_in_decades": 2.8}, {"celsius": 200, "log10_per_second": {"r²SCAN+rVV10": 2.9, "HSE06-D3(BJ)": 1.8, "rev-vdW-DF2": 3.6, "RPBE": 2.8, "ωB97M-V": 1.3}, "spread_in_decades": 2.3}, {"celsius": 300, "log10_per_second": {"r²SCAN+rVV10": 4.6, "HSE06-D3(BJ)": 3.7, "rev-vdW-DF2": 5.2, "RPBE": 4.5, "ωB97M-V": 3.3}, "spread_in_decades": 1.9}, {"celsius": 400, "log10_per_second": {"r²SCAN+rVV10": 5.8, "HSE06-D3(BJ)": 5.0, "rev-vdW-DF2": 6.3, "RPBE": 5.7, "ωB97M-V": 4.7}, "spread_in_decades": 1.6}]}]}, "notes": ["A separate search over sites and conformers found no product of this equation alone that lies more than 0.05 eV below this path's.", "HSE06-D3(BJ)'s values are less sure, since the program warned of the surface before the step, the saddle and the path's end (dispersion reference change)."], "states": {"about": "All of these are r²SCAN+rVV10's, unless a key names another method. An atom's number is its place in the cell, and a bonded neighbour is any atom within about 1.3 times the sum of the covalent radii, which at a saddle can be a mere contact. Energies count from the surface before the step, with any arriving gas far away. An imaginary wavenumber is from DFT's curvature along a direction that the optimiser's model gave, so its size is a lower limit. A slab's gap and edges are those of the whole thin slab at its k-points, surface states and underside included, so they aren't the material's own. Where a molecule has no bound empty level, its LUMO is a state of its box. The dipole is the whole cell's, and is positive where its positive end is on top.", "in_order": [{"state": "the surface before the step", "is": "a minimum", "energy_eV": 0.0, "lengths_Å": {"H101–N135": 3.43, "O66–H101": 0.97, "W105–N135": 1.97}, "bonded_neighbours_Å": {"O66": "H101 0.97, Ga81 2.00, W105 2.26", "H101": "O66 0.97", "W105": "N124 1.75, N110 1.92, N135 1.97, O97 1.87, O66 2.26", "N135": "C134 1.45, C136 1.46, W105 1.97"}, "bader_charges_e": {"O66": -1.27, "H101": 0.57, "W105": 2.67, "N135": -1.21}, "gap_eV": {"r²SCAN+rVV10": 1.54, "HSE06-D3(BJ)": 2.42}, "band_edges_from_the_vacuum_eV": {"r²SCAN+rVV10": {"highest_filled": -5.07, "lowest_empty": -3.53}, "HSE06-D3(BJ)": {"highest_filled": -5.64, "lowest_empty": -3.22}}, "dipole_e_Å": -0.06}, {"state": "the path's start", "is": "a minimum", "energy_eV": 0.31, "lengths_Å": {"H101–N135": 2.79, "O66–H101": 0.96, "W105–N135": 1.97}}, {"state": "the saddle", "is": "a saddle", "energy_eV": 1.01, "lengths_Å": {"H101–N135": 1.28, "O66–H101": 1.23, "W105–N135": 2.13}, "angles_deg": {"O66–H101–N135": 139, "W105–N135–H101": 76}, "imaginary_wavenumber_per_cm": 1198, "bonded_neighbours_Å": {"O66": "H101 1.23, Ga81 1.90, W105 2.12", "H101": "O66 1.23, N135 1.28", "W105": "N124 1.76, N110 1.85, N135 2.13, O97 1.88, O66 2.12", "N135": "H101 1.28, C134 1.46, C136 1.46, W105 2.13"}, "bader_charges_e": {"O66": -1.28, "H101": 0.56, "W105": 2.63, "N135": -1.21}, "gap_eV": {"r²SCAN+rVV10": 1.9, "HSE06-D3(BJ)": 2.98}, "dipole_e_Å": 0.06}, {"state": "the path's end", "is": "a minimum", "energy_eV": 0.56, "lengths_Å": {"H101–N135": 1.02, "O66–H101": 2.13, "W105–N135": 2.22}, "bonded_neighbours_Å": {"O66": "Ga81 1.91, W105 1.95", "H101": "N135 1.02", "W105": "N124 1.79, N110 1.85, N135 2.22, O97 1.90, O66 1.95", "N135": "H101 1.02, C134 1.47, C136 1.48, W105 2.22"}, "bader_charges_e": {"O66": -1.24, "H101": 0.42, "W105": 2.66, "N135": -1.11}, "gap_eV": {"r²SCAN+rVV10": 1.79, "HSE06-D3(BJ)": 2.74}, "dipole_e_Å": 0.04}, {"state": "the surface after the step", "is": "a minimum", "bonded_neighbours_Å": {"O66": "W105 1.76", "W105": "N124 1.75, N110 1.94, O66 1.76, O97 1.87"}, "bader_charges_e": {"O66": -1.06, "W105": 2.67}, "gap_eV": {"r²SCAN+rVV10": 1.92, "HSE06-D3(BJ)": 3.06}, "band_edges_from_the_vacuum_eV": {"r²SCAN+rVV10": {"highest_filled": -5.48, "lowest_empty": -3.56}, "HSE06-D3(BJ)": {"highest_filled": -6.29, "lowest_empty": -3.23}}, "dipole_e_Å": -0.07, "other_bonds_since_the_reactants": "O66–Ga81 parted"}, {"state": "the leaving gas", "is": "a molecule of C₂H₇N", "lengths_Å": {"H101–N135": 1.01}, "bonded_neighbours_Å": {"H101": "N135 1.01", "N135": "H101 1.01, C134 1.45, C136 1.45"}, "bader_charges_e": {"H101": 0.34, "N135": -1.03}, "homo_lumo_gap_eV": {"r²SCAN+rVV10": 5.15, "HSE06-D3(BJ)": 5.61}}]}, "structures": {"about": "Positions in Å of the reacting groups and the atoms that hold them, with the vacuum along +z. The slab is periodic in its plane, so two bonded atoms may be printed a cell apart. The minima and saddles are r²SCAN+rVV10's.", "the path's start": "O66 6.46 6.46 16.39; Ga81 8.43 6.46 16.70; O97 6.18 9.08 17.06; H101 6.10 5.57 16.44; W105 6.12 7.68 18.27; N110 7.79 6.75 18.56; N124 5.87 8.60 19.74; C134 3.61 6.52 19.55; N135 4.41 6.70 18.35; C136 3.75 6.01 17.25; H137 4.13 6.90 20.42; H138 3.41 5.45 19.72; H139 2.64 7.02 19.46; H140 4.18 6.27 16.28; H141 2.69 6.29 17.24; H142 3.78 4.92 17.38", "the saddle": "O66 6.53 6.29 16.39; Ga81 8.41 6.43 16.60; O97 6.13 8.95 17.10; H101 5.74 5.57 16.99; W105 6.14 7.39 18.16; N110 7.84 6.86 18.64; N124 5.28 8.02 19.56; C134 5.03 4.62 19.04; N135 4.96 5.63 17.99; C136 3.58 5.95 17.63; H137 6.07 4.30 19.17; H138 4.42 3.76 18.77; H139 4.67 5.01 20.00; H140 3.58 6.68 16.81; H141 3.02 6.37 18.47; H142 3.06 5.06 17.29", "the path's end": "O66 6.49 6.35 16.36; Ga81 8.39 6.43 16.55; O97 6.26 8.94 17.17; H101 5.25 4.93 17.34; W105 6.15 7.26 18.05; N110 7.83 6.72 18.60; N124 5.23 7.90 19.44; C134 4.68 4.67 19.29; N135 4.82 5.48 18.08; C136 3.51 5.94 17.56; H137 5.65 4.24 19.54; H138 3.95 3.87 19.13; H139 4.36 5.31 20.11; H140 3.67 6.45 16.61; H141 3.07 6.63 18.27; H142 2.84 5.10 17.41"}, "notes_on_the_results": {"doubts": ["What leaves is still bonded at the path's end (W105–N135), yet its leaving costs little or nothing. The surface's rearrangement afterwards probably hides that cost, so the desorption energy and the largest rise may be far too low."]}, "run_times": ["search for the lowest product with the learned potential PET-MAD and D3(BJ), 2 runs (142 to 152 atoms): 933 to 1,280 s each on 16 vCPUs (AMD EPYC).", "first guesses at the step's saddles with the learned potential PET-MAD and D3(BJ), 2 runs (142 to 152 atoms): 1,010 to 1,175 s each on 16 vCPUs (AMD EPYC).", "relaxations with a learned potential, and not DFT, 2 runs (132 to 142 atoms): 16 to 64 s each on one shared H100.", "checks of the proposed structures with the learned potential PET-MAD and D3(BJ), 3 runs (142 to 152 atoms): 98 to 254 s each on 8 vCPUs (AMD EPYC).", "r²SCAN+rVV10 relaxation in our DFT code, with the learned potential PET-MAD choosing the steps, 11 runs (105 to 142 atoms): 59 to 213 s each on 16 vCPUs (AMD EPYC, Intel Xeon).", "r²SCAN+rVV10 single point in our DFT code, with a search for lower electronic states, 15 runs (105 to 142 atoms): 77 to 348 s each on 16 vCPUs (AMD EPYC, Intel Xeon).", "r²SCAN+rVV10 relaxation of a molecule in our DFT code, with the learned potential PET-MAD choosing the steps (47 atoms): 56 s on 16 vCPUs (AMD EPYC).", "r²SCAN+rVV10 single point of a molecule in our DFT code, with a search for lower electronic states (47 atoms): 54 s on 16 vCPUs (AMD EPYC).", "search for the step's paths with the learned potential PET-MAD and D3(BJ) (142 atoms): 7,110 s on 16 vCPUs (AMD EPYC).", "searches for saddles and their ends with a learned potential, and not DFT, 3 runs (142 atoms): 30 to 426 s each on one shared H100.", "turning groups about their bonds, with no energies: 2 s on 4 vCPUs (AMD EPYC).", "r²SCAN+rVV10 search for saddles and their ends in our DFT code, with the learned potential PET-MAD choosing the steps (142 atoms): 4,589 s on 16 vCPUs (Intel Xeon).", "r²SCAN+rVV10 relaxation of a molecule in our DFT code, with the learned potential PET-MAD choosing the steps, 2 runs (10 atoms): 21 to 32 s each on 8 vCPUs (AMD EPYC, Intel Xeon).", "r²SCAN+rVV10 single point of a molecule in our DFT code, with a search for lower electronic states, 2 runs (10 atoms): 19 to 25 s each on 8 vCPUs (AMD EPYC, Intel Xeon).", "rev-vdW-DF2 single point of a molecule in our DFT code, with a search for lower electronic states (10 atoms): 15 s on 8 vCPUs (AMD EPYC).", "RPBE single point of a molecule in our DFT code, with a search for lower electronic states (10 atoms): 8 s on 8 vCPUs (AMD EPYC).", "HSE06-D3(BJ) single point of a molecule in our DFT code, with a search for lower electronic states (10 atoms): 19 s on 8 vCPUs (AMD EPYC).", "ωB97M-V single point of a molecule in our DFT code, with a search for lower electronic states (10 atoms): 45 s on 8 vCPUs (AMD EPYC).", "rev-vdW-DF2 single point in our DFT code, with a search for lower electronic states (142 atoms): 99 s on 16 vCPUs (Intel Xeon 6975P-C).", "RPBE single point in our DFT code, with a search for lower electronic states (142 atoms): 63 s on 16 vCPUs (Intel Xeon).", "HSE06-D3(BJ) single point in our DFT code, with a search for lower electronic states (142 atoms): 19 s on one H100.", "ωB97M-V single point in our DFT code, with a search for lower electronic states (142 atoms): 32 s on one H100.", "rev-vdW-DF2 single points on 3 structures in our DFT code, with a search for lower electronic states (142 atoms): 263 s on 16 vCPUs (Intel Xeon 6975P-C).", "RPBE single points on 3 structures in our DFT code, with a search for lower electronic states (142 atoms): 140 s on 16 vCPUs (Intel Xeon).", "HSE06-D3(BJ) single points on 3 structures in our DFT code, with a search for lower electronic states (142 atoms): 61 s on one H100.", "ωB97M-V single points on 3 structures in our DFT code, with a search for lower electronic states (142 atoms): 107 s on one H100.", "r²SCAN+rVV10 force constants by finite differences in our DFT code, 4 runs (132 to 142 atoms): 798 to 2,081 s each on 16 vCPUs (Intel Xeon).", "r²SCAN+rVV10 force constants by finite differences in our DFT code (10 atoms): 179 s on 8 vCPUs (AMD EPYC)."]}